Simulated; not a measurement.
{"formula": "Hf2RhCu", "space_group": "P4/mmm", "property": "electric field gradients and quadrupole couplings", "method": {"name": "r²SCAN", "program": "dft", "known_error": "In our tests on 74 crystals, 83 quadrupole couplings of various elements lay typically 10% from the measured ones, and within 25% four times in five, though small ones can be far off."}, "notes": ["The gradients are for atoms at rest. Vzz is the tensor's principal value of largest size. A coupling is the size of eQVzz/h, for the isotope's tabulated quadrupole moment Q (Stone, IAEA, INDC(NDS)-0833, 2021).", "Spin–orbit coupling is left out, which can move the gradients at and beside Hf. In our tests it moved some heavy elements' by next to nothing, and Bi's in Bi₂Se₃ by over half."], "caution": "Some of these results are doubtful; see the notes after them.", "values": {"sites": {"Hf": {"Vzz_1e21_V_per_m2": -1.14, "asymmetry": 0.0, "isotope": "177Hf", "quadrupole_coupling_size_MHz": 92.8, "highest_NQR_line_MHz": 19.9}, "Rh": {"Vzz_1e21_V_per_m2": -3.46, "asymmetry": 0.0}, "Cu": {"Vzz_1e21_V_per_m2": 2.31, "asymmetry": 0.0, "Vzz_axis": "along c", "isotope": "63Cu", "quadrupole_coupling_size_MHz": 12.3, "highest_NQR_line_MHz": 6.13}}}, "structure": {"cell": {"a": 3.236, "c": 6.477}, "sites": [["Hf", "2g", 0, 0, 0.2519], ["Rh", "1c", 0.5, 0.5, 0], ["Cu", "1d", 0.5, 0.5, 0.5]], "relaxed_in": "r²SCAN", "starting_structure": "a calculated one from the Alexandria database"}, "ground_state": {"method": "r²SCAN", "program": "dft", "energy_above_hull_meV_per_atom": 67, "magnetic_order": "none"}, "notes_on_the_results": {"notes": ["By Löwdin's projections, Cu's d orbitals hold 9.63 electrons, and dxy + dx²−y² − (dxz + dyz)/2 − dz² is 0.00, with z along the axis of Vzz. These counts move charge from anions to cations, so they compare only between sites with like neighbours, and to about 0.03 electron. A positive imbalance makes Vzz more positive, but uneven p orbitals, which aren't counted, often outweigh it.", "At Hf and Rh, a coarser mesh of k-points may change the gradient by up to a quarter, or by 0.04 × 10²¹ V/m² where it is small."]}, "run_times": {"this_property": ["r²SCAN single point with electric field gradients (4 atoms, 14,872 k-points): 13 s on 16 vCPUs (AMD EPYC).", "r²SCAN single point with electric field gradients (4 atoms, 5,776 k-points): 59 s on 4 vCPUs (Intel Xeon).", "r²SCAN single point (4 atoms, 3,150 k-points): 29 s on 4 vCPUs (Intel Xeon).", "Together these used 9.3 vCPU-minutes."]}}